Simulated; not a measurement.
{"reaction": "Ti(NMe2)4 + HF → TiF(NMe2)3 + HNMe2", "what": "Exchange of NMe2 in tetrakis(dimethylamido)titanium (TDMAT) with HF, in the gas", "ligands": {"NMe2": "dimethylamido"}, "about": "Each species is calculated as one uncharged molecule in vacuum, in its lowest form found, whatever its form in a real solid, liquid or vapour. Molecules are chosen to fill series, and some have never been made.", "series": ["Exchange of NMe2 in M(NMe2)4 with HF, in the gas", "Exchange of X in TiX4 with HF, in the gas", "Exchange of NMe2 in Ti(NMe2)4 with a co-reactant, in the gas"], "method": {"program": "The DFT code, in Gaussian basis sets, with all electrons and scalar relativity (X2C).", "structures": "Shapes, conformers and spins were searched with the learned potential OrbMol-v2. The lowest few of each spin were then relaxed in PBE0-D3(BJ), which also gave the harmonic vibrations. That used x2c-TZVPPall on C and H, and the energies' basis on other atoms.", "energies": "Single points on those structures, each with a search for lower electronic states, in x2c-TZVPPall (quadruple zeta from K on) with added diffuse functions, and with no counterpoise correction. Open shells are unrestricted, and so is a singlet where that lowers it. Each species has the spin that is lowest in ωB97M-V, which is the main method. ωB97M(2) is a double hybrid.", "CCSD(T)": "On restricted Hartree–Fock orbitals, in x2c-TZVPPall, plus MP2's change on going to x2c-QZVPPall with added diffuse functions. Hf to Hg instead have cc-pwCVTZ-PP and cc-pwCVQZ-PP, with core potentials. The valence is correlated, with any shells just under it, and the rest is frozen. It isn't extrapolated to a complete basis.", "thermal_terms": "An ideal gas at 1 bar, of rigid rotors with PBE0-D3(BJ)'s unscaled harmonic vibrations. The entropy of modes under about 100 cm⁻¹ is damped by Grimme's formula. Only one conformer counts, so entropies and free energies of floppy molecules are rough. All the methods share these terms, and the spin–orbit shift.", "charges_and_bond_orders": "Intrinsic charges and spin populations come from the DFT code's own form of intrinsic atomic orbitals, and bond orders are Wiberg–Mayer indices in similar orbitals.", "spin_orbit_coupling": "Only degenerate radicals' first-order lowering is counted, from their PBE0 orbitals, or for a free atom from the DFT code's built-in PBE atom."}, "check_against_measurements": "This reaction counts as unchecked, as the check had too few cases like it. On 30 measured exchange enthalpies (nearly all the mean, per ligand, of replacing all of a centre's halides, methyls or hydrides with HF or water), ωB97M-V is off by a mean of 5 kJ/mol (11%), and passes the marks that were set beforehand.", "check_of_the_search": "Of 139 random reactions that were searched again, with 2.5 times the effort and other random starts, 0 of 263 species and 2 of 32 saddles came out over 4 kJ/mol lower. The largest fall in a barrier was 41 kJ/mol (13%). The reaction enthalpies moved by a mean of 0.1 kJ/mol (0.04%). That leaves out 1 whose repeat hadn't ended.", "products_less_reactants": {"enthalpy_at_298_K_kJ_per_mol": {"ωB97M-V": -113.5, "PBE0-D3(BJ)": -108.1, "r²SCAN-D4": -117.7, "ωB97M(2)": -109.9, "CCSD(T)": -99.1}, "agreement": "The 5 values agree on its sign. They span 19 kJ/mol, or 16% of ωB97M-V's.", "its_parts_kJ_per_mol": {"ωB97M-V electronic energy": -120.3, "spin–orbit shift": 0.0, "PBE0-D3(BJ) zero-point energy": 11.7, "heating to 298 K": -4.9}, "PBE0-D3(BJ)_entropy_at_298_K_J_per_mol_K": 28, "ωB97M-V_Gibbs_energy_at_1_bar_kJ_per_mol": {"298 K": -122, "500 K": -129, "700 K": -135}, "D3(BJ)_dispersion's_part_of_PBE0's_value_kJ_per_mol": 17.1}, "barrier": {"path": "One step, in the reactant's spin, in which one molecule of the co-reactant binds to the centre, and passes a hydrogen to the leaving ligand's donor atom. No other mechanism was searched, and one may be faster. Any complex of the two reactants isn't calculated here. Where a Lewis acid meets a base such as NH3 or H2O, the barrier from their complex can be higher by 100 kJ/mol or more.", "search": "It's the lowest found in 40 tries with the learned potential OrbMol-v2, refined in PBE0-D3(BJ). Only the potential's own saddle, which lies close by, was followed downhill to both sides.", "check_against_measurements": "This kind of step is unchecked, as the check had no such case. A check on 9 measured activation energies (of β-hydride elimination from alkyls of B, Al and Ga, and of the decay of SiH4, Si2H6 and GeH4) missed its marks, as only 5 gave a saddle in PBE0. With ωB97M-V added for such saddles, 9 of the same cases give one, and ωB97M-V is off by a mean of 10 kJ/mol (6.3%), and most on Si2H6, whose saddle lies under its products. Its changes between like molecules are 83% off, and too few are clear for a verdict.", "notes": ["The saddle lies below the separate reactants, which first bind to each other."], "from_the_separate_reactants_to_the_saddle_without_tunnelling": {"enthalpy_at_298_K_kJ_per_mol": {"ωB97M-V": -38.9, "PBE0-D3(BJ)": -43.6, "r²SCAN-D4": -51.8, "ωB97M(2)": -40.3, "CCSD(T)": -36.3}, "agreement": "The 5 values agree on its sign. They span 15 kJ/mol, or 40% of ωB97M-V's.", "its_parts_kJ_per_mol": {"ωB97M-V electronic energy": -37.6, "spin–orbit shift": 0.0, "PBE0-D3(BJ) zero-point energy": 5.2, "heating to 298 K": -6.5}, "PBE0-D3(BJ)_entropy_at_298_K_J_per_mol_K": -149, "ωB97M-V_Gibbs_energy_at_1_bar_kJ_per_mol": {"298 K": 6, "500 K": 36, "700 K": 66}, "D3(BJ)_dispersion's_part_of_PBE0's_value_kJ_per_mol": -10.6}, "saddle_in_PBE0-D3(BJ)": {"imaginary_wavenumber_cm⁻¹": 261, "breaking": [{"bond": "F–H", "length_Å": 1.121, "order": 0.39}, {"bond": "Ti–N", "length_Å": 2.076, "order": 0.52}], "forming": [{"bond": "N–H", "length_Å": 1.291, "order": 0.43}, {"bond": "Ti–F", "length_Å": 2.772, "order": 0.07}], "moving_hydrogen's_intrinsic_charge_e": 0.36, "centre's_intrinsic_charge_e": 1.34, "atoms_Å": "Ti 0.000 0.000 0.000; C -1.540 -0.407 -2.604; N -1.669 0.050 -1.234; C -2.959 -0.321 -0.678; H -1.550 -1.502 -2.670; H -2.360 -0.026 -3.225; H -0.607 -0.053 -3.044; H -3.777 0.077 -1.292; H -3.066 0.082 0.329; H -3.088 -1.409 -0.628; C -0.241 -2.839 -0.186; N 0.682 -1.734 -0.267; C 2.026 -2.161 -0.552; H 0.060 -3.556 0.590; H -1.248 -2.494 0.062; H -0.300 -3.390 -1.134; H 2.691 -1.301 -0.605; H 2.080 -2.707 -1.504; H 2.402 -2.837 0.229; C 1.789 1.386 -1.655; N 1.482 1.116 -0.273; C 2.115 2.031 0.635; H 1.294 0.664 -2.313; H 2.867 1.299 -1.847; H 1.459 2.388 -1.956; H 1.851 1.790 1.665; H 3.209 1.983 0.546; H 1.810 3.068 0.435; C -0.525 -0.926 2.828; N -0.553 0.067 1.790; C -1.070 1.342 2.240; H -0.112 -1.862 2.454; H 0.093 -0.598 3.675; H -1.532 -1.123 3.221; H -1.097 2.064 1.418; H -2.093 1.240 2.627; H -0.452 1.759 3.047; F -1.225 2.354 -0.802; H -1.546 1.330 -1.126"}}, "rates": {"method": "Transition-state theory for this one path, with no tunnelling or recrossing, for a free precursor molecule in 100 Pa of the co-reactant. It's capped where the step or its reverse would outrun the collisions of hard spheres 5 Å across. Where the two bind by over about 90 kJ/mol, most of the precursor can be held as their complex, and reacts more slowly than this. It's the forward rate alone, in the high-pressure limit, so a small molecule at a reactor's pressure can be far slower, and a surface far faster. The rates aren't checked against measurements, and an error of 10 kJ/mol changes one 8-fold at 300 °C. The methods share their entropies, whose error can be tenfold too, and isn't in the spread.", "200 °C": {"log10_of_the_rate_per_s": {"ωB97M-V": 6.5, "PBE0-D3(BJ)": 6.9, "r²SCAN-D4": 6.9, "ωB97M(2)": 6.6, "CCSD(T)": 6.2}, "spread_across_methods_in_powers_of_ten": 0.7, "at the cap that the reactants' meeting sets": ["PBE0-D3(BJ)", "r²SCAN-D4"], "in_ωB97M-V": {"set_by": "the saddle", "ΔH_kJ_per_mol": -40, "log10_of_the_prefactor_of_exp(−ΔH/RT)_per_s": 2.0}}, "300 °C": {"log10_of_the_rate_per_s": {"ωB97M-V": 5.8, "PBE0-D3(BJ)": 6.2, "r²SCAN-D4": 6.9, "ωB97M(2)": 5.9, "CCSD(T)": 5.6}, "spread_across_methods_in_powers_of_ten": 1.3, "at the cap that the reactants' meeting sets": ["r²SCAN-D4"], "in_ωB97M-V": {"set_by": "the saddle", "ΔH_kJ_per_mol": -41, "log10_of_the_prefactor_of_exp(−ΔH/RT)_per_s": 2.1}}, "400 °C": {"log10_of_the_rate_per_s": {"ωB97M-V": 5.3, "PBE0-D3(BJ)": 5.7, "r²SCAN-D4": 6.3, "ωB97M(2)": 5.5, "CCSD(T)": 5.1}, "spread_across_methods_in_powers_of_ten": 1.2, "in_ωB97M-V": {"set_by": "the saddle", "ΔH_kJ_per_mol": -41, "log10_of_the_prefactor_of_exp(−ΔH/RT)_per_s": 2.2}}}, "species": [{"species": "Ti(NMe2)4", "name": "tetrakis(dimethylamido)titanium (TDMAT)", "formula": "C8H24N4Ti", "spin": "singlet", "starts_relaxed": {"by the learned potential": 32, "by DFT, until clearly higher": 1}, "in_PBE0-D3(BJ)": {"bonds_to_the_centre": [{"ligand": "NMe2", "count": 4, "distances_Å": {"Ti–N": 1.903}, "bond_order": 0.95, "relaxed_force_constant_N_per_m": 297, "ligand's_intrinsic_charge_e": -0.33}], "angles_degrees": {"N–Ti–N": [109, 110]}, "centre's_charge_e": {"intrinsic": 1.33, "Bader": 2.12}, "dipole_moment_D": 0.01, "highest_filled_level_eV": -5.78, "orbital_gap_eV": 5.34, "zero_point_energy_kJ_per_mol": 855.4, "entropy_at_298_K_J_per_mol_K": 607, "strongest_harmonic_infrared_bands_[cm⁻¹,km/mol]": [[601, 274], [993, 619], [1292, 217], [2964, 1028], [2997, 401]], "atoms_Å": "Ti 0.000 0.000 0.000; C -1.361 -0.550 -2.479; N -1.520 -0.034 -1.143; C -2.874 0.354 -0.856; H -2.006 -1.423 -2.659; H -1.615 0.203 -3.240; H -0.328 -0.861 -2.655; H -3.223 1.143 -1.538; H -2.958 0.728 0.165; H -3.569 -0.493 -0.962; C 0.162 -2.879 -0.083; N 0.926 -1.658 -0.118; C 2.335 -1.890 -0.283; H 0.453 -3.517 0.764; H -0.906 -2.666 0.014; H 0.300 -3.472 -0.999; H 2.879 -0.946 -0.318; H 2.549 -2.435 -1.215; H 2.746 -2.490 0.542; C 1.137 2.187 -1.745; N 1.159 1.412 -0.535; C 2.191 1.835 0.377; H 0.338 1.847 -2.404; H 2.087 2.108 -2.294; H 0.972 3.255 -1.540; H 2.161 1.245 1.298; H 3.194 1.717 -0.060; H 2.080 2.893 0.657; C -0.596 -0.659 2.886; N -0.565 0.277 1.796; C -0.994 1.596 2.184; H -0.255 -1.642 2.559; H 0.053 -0.338 3.715; H -1.610 -0.770 3.296; H -0.932 2.290 1.341; H -2.036 1.597 2.539; H -0.374 2.004 2.996"}}, {"species": "HF", "name": "hydrogen fluoride", "formula": "HF", "smiles": "F", "spin": "singlet"}, {"species": "TiF(NMe2)3", "name": "tris(dimethylamido)fluorotitanium", "formula": "C6H18FN3Ti", "spin": "singlet", "starts_relaxed": {"by the learned potential": 32, "by DFT, until clearly higher": 1}, "in_PBE0-D3(BJ)": {"bonds_to_the_centre": [{"ligand": "F", "count": 1, "distances_Å": {"Ti–F": 1.807}, "bond_order": 0.71, "relaxed_force_constant_N_per_m": 344, "ligand's_intrinsic_charge_e": -0.56}, {"ligand": "NMe2", "count": 3, "distances_Å": {"Ti–N": 1.881}, "bond_order": 1.01, "relaxed_force_constant_N_per_m": 326, "ligand's_intrinsic_charge_e": -0.28}], "angles_degrees": {"F–Ti–N": [112], "N–Ti–N": [107]}, "centre's_charge_e": {"intrinsic": 1.41, "Bader": 2.17}, "dipole_moment_D": 2.25, "highest_filled_level_eV": -6.18, "orbital_gap_eV": 5.61, "zero_point_energy_kJ_per_mol": 648.9, "entropy_at_298_K_J_per_mol_K": 537, "strongest_harmonic_infrared_bands_[cm⁻¹,km/mol]": [[610, 208], [991, 424], [1298, 156], [2976, 612], [3013, 214]], "atoms_Å": "Ti 0.000 0.000 0.000; F 0.460 0.809 -1.548; C -0.142 1.371 2.696; N -0.520 1.239 1.317; C -1.429 2.270 0.873; H 0.554 0.580 2.975; H -1.017 1.304 3.359; H 0.339 2.339 2.894; H -0.997 3.272 0.994; H -1.673 2.146 -0.187; H -2.373 2.243 1.434; C -1.341 -2.068 -1.368; N -1.440 -1.190 -0.227; C -2.657 -1.359 0.517; H -2.172 -1.916 -2.071; H -1.349 -3.125 -1.065; H -0.412 -1.892 -1.919; H -2.688 -0.663 1.355; H -3.543 -1.183 -0.111; H -2.743 -2.379 0.917; C 1.470 -2.335 1.246; N 1.422 -0.997 0.724; C 2.705 -0.336 0.730; H 2.169 -2.966 0.679; H 1.804 -2.344 2.293; H 0.482 -2.794 1.202; H 2.630 0.668 0.301; H 3.099 -0.231 1.750; H 3.449 -0.888 0.140"}}, {"species": "HNMe2", "name": "dimethylamine", "formula": "C2H7N", "smiles": "CNC", "spin": "singlet"}], "run_times": ["search over shapes, conformers and spins, with the learned potential OrbMol-v2, 4 runs (2 to 37 atoms): 10 to 394 s each on 4 vCPUs (AMD EPYC).", "PBE0-D3(BJ) relaxations and vibrations, in the DFT code, 2 runs (29 to 37 atoms): 123 to 271 s each on 16 vCPUs (AMD EPYC).", "single points in four functionals, with PBE0's charges and bond orders, in the DFT code, 3 runs (29 to 39 atoms): 112 to 214 s each on 16 vCPUs (AMD EPYC).", "PBE0-D3(BJ) relaxations and vibrations, in the DFT code, 2 runs (2 to 10 atoms): 4 to 17 s each on 4 vCPUs (AMD EPYC).", "single points in four functionals, with PBE0's charges and bond orders, in the DFT code, 2 runs (2 to 10 atoms): 9 to 28 s each on 4 vCPUs (AMD EPYC).", "CCSD(T) in a triple-zeta basis, and MP2 in a quadruple-zeta one, in the DFT code, 2 runs (37 to 39 atoms): 105 to 157 s each on one H100.", "CCSD(T) in a triple-zeta basis, and MP2 in a quadruple-zeta one, in the DFT code (2 atoms): 3 s on 4 vCPUs (AMD EPYC).", "CCSD(T) in a triple-zeta basis, and MP2 in a quadruple-zeta one, in the DFT code (29 atoms): 49 s on one H200.", "CCSD(T) in a triple-zeta basis, and MP2 in a quadruple-zeta one, in the DFT code (10 atoms): 11 s on 8 vCPUs (AMD EPYC).", "search for the saddle point, with the learned potential OrbMol-v2 (39 atoms): 2,288 s on 4 vCPUs (AMD EPYC).", "PBE0-D3(BJ) saddle search and vibrations, in the DFT code (39 atoms): 229 s on 16 vCPUs (AMD EPYC)."]}